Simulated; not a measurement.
{"formula": "TbAuGe", "space_group": "P6_3mc", "property": "Seebeck coefficient against doping and temperature", "of": {"carriers": "holes"}, "method": {"name": "Boltzmann equation at a constant relaxation time, on HSE06's bands without spin–orbit coupling, as our own script fitted them to its levels and r²SCAN's", "program": "Our DFT code and BoltzTraP2 26.3.1", "known_error": "In our tests on five undoped semimetals at 300 K, it had the wrong sign in two, and missed the measured coefficients by 8 to 79 μV/K, while it gave another, Fe₂VAl, a false gap of about 1 eV. In later tests with our DFT code on ScAs and WSi₂, whose bands overlap by over 1 eV, it had the right signs, and missed their small coefficients by up to 7 μV/K. Our only test on a doped crystal whose bands overlap by over 0.1 eV in r²SCAN was Cu₃SbSe₄, which is really a semiconductor, and there it missed measured coefficients by up to 370 μV/K. Those tests were with spin–orbit coupling."}, "notes": ["BoltzTraP2 interpolated the bands from 714 k-points that symmetry leaves distinct, and misses further points near the edges by about 3 meV.", "Each mass is that of one parabolic band with as many holes and the same conductivity or Seebeck coefficient. Those are of the holes alone, and count the undoped crystal's own among them.", "The values without an axis are for grains of all orientations side by side.", "While one sign of carrier conducts, the coefficient depends on how the relaxation time changes with energy, and not on its length. The second set of values has scattering in proportion to the density of states, which in doped crystals missed measurements by more, nearly always falling short, and sometimes had the wrong sign. Among undoped semimetals it had the measured sign in CoSi, NbP, NbAs, TaAs and ScAs, but on r²SCAN's bands not in Fe₂VAl.", "Doping only moves the Fermi level in the static crystal's bands, which is crude at 10²¹ per cm³. Phonon drag and polarons are left out, and whether the crystal can be so doped or so heated isn't calculated.", "The remaining notes are on the crystal's structure and ground state.", "Tb is calculated as trivalent, with its 4f electrons held in the core, so their moment and levels are left out. Its PAW file is pslibrary's, regenerated with an added f projector that was set by agreement with VASP.", "The ground state's values with spin–orbit coupling are our DFT code's without it, plus the changes that VASP finds in r²SCAN, since our DFT code can't add it with our PAW files that hold 4f electrons in the core."], "caution": "Some of these results are doubtful; see the notes after them.", "structure": {"cell": {"a": 4.429, "c": 7.402}, "sites": [["Tb", "2a", 0, 0, 0], ["Au", "2b", "1/3", "2/3", 0.215], ["Ge", "2b", "1/3", "2/3", 0.791]], "relaxed_in": "r²SCAN", "starting_structure": "a calculated one from the Materials Project"}, "values": {"net_doping_per_cm3": [1e+18, 1e+19, 1e+20, 1e+21], "seebeck_coefficient_microvolt_per_K": {"300 K": [-27, -26, -10, null], "600 K": [-26, -25, -9, null], "900 K": [-19, -18, -5, null]}, "seebeck_coefficient_with_scattering_by_density_of_states_microvolt_per_K": {"300 K": [116, 114, 83, null], "600 K": [74, 72, 53, null], "900 K": [51, 50, 39, null]}, "seebeck_coefficient_by_axis_microvolt_per_K": {"a": {"300 K": [-27, -26, -10, null], "600 K": [-24, -23, -8, null], "900 K": [-15, -14, -3, null]}, "c": {"300 K": [-29, -28, -11, null], "600 K": [-39, -37, -13, null], "900 K": [-41, -39, -17, null]}}, "conductivity_over_relaxation_time_1e18_per_ohm_m_s": {"300 K": [33, 33, 31, null], "600 K": [37, 37, 36, null], "900 K": [42, 42, 42, null]}, "conductivity_over_relaxation_time_by_axis_1e18_per_ohm_m_s": {"a": {"300 K": [43, 42, 40, null], "600 K": [47, 47, 46, null], "900 K": [53, 53, 53, null]}, "c": {"300 K": [14, 14, 13, null], "600 K": [16, 16, 16, null], "900 K": [20, 20, 20, null]}}, "undoped_seebeck_coefficient_microvolt_per_K": {"300 K": -27, "600 K": -27, "900 K": -19}, "undoped_seebeck_coefficient_with_scattering_by_density_of_states_microvolt_per_K": {"300 K": 116, "600 K": 74, "900 K": 51}, "undoped_seebeck_coefficient_by_axis_microvolt_per_K": {"a": {"300 K": -27, "600 K": -24, "900 K": -15}, "c": {"300 K": -30, "600 K": -40, "900 K": -42}}, "undoped_conductivity_over_relaxation_time_1e18_per_ohm_m_s": {"300 K": 33, "600 K": 37, "900 K": 42}, "undoped_conductivity_over_relaxation_time_by_axis_1e18_per_ohm_m_s": {"a": {"300 K": 43, "600 K": 47, "900 K": 53}, "c": {"300 K": 14, "600 K": 16, "900 K": 20}}, "undoped_carriers_of_each_sign_per_cm3": {"300 K": 1.5e+20, "600 K": 1.9e+20, "900 K": 2.5e+20}, "fermi_level_below_the_valence_band_top_eV": {"300 K": [0.57, 0.57, 0.6, null], "600 K": [0.62, 0.62, 0.65, null], "900 K": [0.67, 0.68, 0.7, null]}, "conductivity_mass_in_electron_masses": {"300 K": [0.17, 0.17, 0.17, null], "600 K": [0.18, 0.18, 0.19, null], "900 K": [0.2, 0.2, 0.21, null]}, "seebeck_mass_in_electron_masses": {"300 K": [0.2, 0.2, 0.21, null], "600 K": [0.21, 0.21, 0.21, null], "900 K": [0.22, 0.22, 0.23, null]}, "highest_power_factor_over_relaxation_time_1e10_W_per_m_K2_s": {"300 K": 0.93, "600 K": 3.9, "900 K": 9.0}, "doping_at_that_power_factor_per_cm3": {"300 K": 8e+20, "600 K": 8e+20, "900 K": 9e+20}, "seebeck_coefficient_at_that_power_factor_microvolt_per_K": {"300 K": 12, "600 K": 24, "900 K": 36}, "overlap_of_these_bands_eV": 0.59}, "ground_state": {"method": "r²SCAN", "program": "our DFT code", "energy_above_hull_meV_per_atom": 0, "magnetic_order_without_4f_moments": "none"}, "notes_on_the_results": {"notes": ["The bands are r²SCAN's, corrected by a fit to HSE06's own levels at 78 k-points. Near the edges the fit misses a point that is left out of it by about 14 meV, on average.", "The bands have an overlap of 0.59 eV, against an overlap of 0.43 eV in r²SCAN. A narrow gap or an overlap can change much with the method, and these results with it. The 4f electrons of Tb are held in the core. That leaves out their moments, which would scatter the carriers, and their levels, which may lie in the gap and trap them.", "Within 0.3 eV of their top, the valence bands have maxima at Γ (one valley) and at Γ (one valley, 0.07 eV lower). Near the conduction band's bottom the fit misses one of HSE06's own levels by 53 meV.", "These bands leave out spin–orbit coupling, which our DFT code can't give with the PAW files that we made to hold 4f in the core. It would change the coefficient wherever it splits or moves a band's edge. In VASP's r²SCAN, the bands have an overlap of 0.42 eV with it, and an overlap of 0.42 eV without.", "If the real crystal has a gap, even HSE06 may leave it too narrow or closed, since the structure was relaxed without one, which can move the bonds that set it.", "The undoped crystal's own electrons and holes change the coefficient by 10 μV/K or more up to 10²⁰ per cm³ at 300 K, up to 10²⁰ at 600 K and up to 10²⁰ at 900 K, and the second set's often at heavier doping and lower temperature too. Those values, of which some even have their sign reversed, hang on the overlap, and on giving electrons and holes the same relaxation time.", "The undoped values hang on the overlap, and the coefficient above all on the assumption that electrons and holes have the same relaxation time. At 300, 600 and 900 K the two sets disagree even in its sign, so the bands alone don't settle it.", "A null Seebeck coefficient at one doping is where the Fermi level would lie over 0.5 eV beyond the overlap, which wasn't calculated.", "The highest power factor is sought among the dopings of 10¹⁷ to 10²¹ per cm³ that give the coefficient the carriers' own sign, and leave the Fermi level within 0.5 eV of the overlap. At 300, 600 and 900 K it is still rising at one of those limits. At 300, 600 and 900 K its coefficient is under 100 μV/K in size, so the carriers' own conduction of heat would leave a poor thermoelectric."]}, "run_times": {"this_property": ["Our DFT code, r²SCAN single point with band energies, 7 runs (6 atoms, 600 k-points): from 14 s (bands at 10 k-points) to 30 s (bands at 247 k-points) on 4 vCPUs (AMD EPYC), summing to 2.3 min.", "Gaussian-process model of a hybrid's correction to the bands, 4 runs: 2 to 3 s each on 4 vCPUs (Intel Xeon), summing to 9 s.", "Our DFT code, HSE06 single point with band energies, 3 runs (6 atoms, 75 k-points, light settings): from 74 s (bands at 20 k-points) to 2.4 min (bands at 28 k-points) on 16 vCPUs (AMD EPYC), summing to 5.3 min.", "BoltzTraP2, band interpolation and Boltzmann transport (6 atoms, 10 bands, 714 irreducible k-points): 28 s on 4 vCPUs (Intel Xeon).", "BoltzTraP2, band interpolation and search for valleys (6 atoms, 10 bands, 714 irreducible k-points): 26 s on 4 vCPUs (Intel Xeon).", "Together these used 99 vCPU-minutes."]}}